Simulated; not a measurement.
{"formula": "Hf2ZrPt4Sb4", "space_group": "I-42m", "property": "point defect", "of": {"defect": "Hf vacancy"}, "method": {"name": "HSE06 supercell at one k-point, with the atoms held where r²SCAN left them after a search in PBEsol, and corrected for its size", "program": "VASP 6.6.1, with our DFT code for the band gap and the permittivities, and pydefect 0.10.1 for the correction"}, "notes": ["Charges from +2 to −4 were calculated, in a supercell of 55 atoms whose images lie 11.8 Å apart. There, at one mean-value k-point, away from Γ, VASP relaxed 17 defect structures with PBEsol, and then, with r²SCAN, the best at each charge that the defect held. A relaxation stops, often at its first step in the second functional, once it is predicted to gain under 4 meV more in the first or 8 meV in the second, and that gain is counted. One that runs out of steps may have up to 50 meV left. The size correction (after Kumagai and Oba) uses a static permittivity of 17.8 to 18.4 by axis.", "Each charge's spin was chosen at a k-point that splits degenerate levels, and in PBEsol unless another came close there, so a higher one may be the true one.", "The remaining notes are on the crystal's structure and ground state.", "The gap in r²SCAN is typically 20 to 30% too narrow, by our tests.", "With spin–orbit coupling a gap in r²SCAN is usually too narrow, so it needn't be nearer the real one than the gap without."], "caution": "Some of these results are doubtful; see the notes after them.", "values": {"host_band_gap_eV": 1.47, "stable_charges": [0, -1, -2, -3, -4], "further_charges_may_be_stable": true, "transition_levels": [{"charges": "0/-1", "above_valence_band_eV": null, "below_conduction_band_eV": null}, {"charges": "-1/-2", "above_valence_band_eV": null, "below_conduction_band_eV": null}, {"charges": "-2/-3", "above_valence_band_eV": 0.66, "below_conduction_band_eV": 0.81}, {"charges": "-3/-4", "above_valence_band_eV": 0.81, "below_conduction_band_eV": 0.65}]}, "structure": {"cell": {"a": 6.371, "c": 12.482}, "sites": [["Hf", "4d", 0, 0.5, 0.25], ["Zr", "2a", 0, 0, 0], ["Pt", "8i", 0.2358, 0.2358, 0.1321], ["Sb", "4c", 0, 0.5, 0], ["Sb", "4e", 0, 0, 0.2662]], "relaxed_in": "r²SCAN", "starting_structure": "a calculated one from the Open Quantum Materials Database"}, "ground_state": {"method": "r²SCAN", "program": "our DFT code", "energy_above_hull_meV_per_atom": 0, "magnetic_order": "none"}, "notes_on_the_results": {"notes": ["VASP then ran HSE06 on seven of the defect's structures and on the perfect cell, with the atoms held. Those are the states that were stable in r²SCAN or might become so, and the hybrid hasn't tested any other charge. The valence-band top is the perfect cell's highest level, moved by r²SCAN's step from its k-point to the true top, and the gap of 1.5 eV is HSE06's by our DFT code. These values leave out spin–orbit coupling, which narrows the ground state's gap by 0.15 eV.", "A carrier is widely spread in the hybrid. In so small a cell its exchange with itself and the size correction then make its level too deep, so that isn't settled. In our tests such acceptors came out 0.15 to 0.35 eV deeper than measured.", "A charge of +1 or +2 isn't counted, since its last carriers are probably the band's own, which only so small a cell holds near the defect.", "As the Fermi level rises through the gap, the defect's charge seems to go from +2 to +1, then 0, then −1, then −2, then −3, then −4. (+2/+1) isn't settled, and came out 0.03 eV above the valence-band top and 1.44 eV below the conduction-band bottom. (+1/0) isn't settled, and came out 0.13 eV above the valence-band top and 1.34 eV below the conduction-band bottom. (0/−1) isn't settled, and came out 0.32 eV above the valence-band top and 1.14 eV below the conduction-band bottom. (−1/−2) isn't settled, and came out 0.46 eV above the valence-band top and 1.00 eV below the conduction-band bottom. (−2/−3) lies 0.66 eV above the valence-band top and 0.81 eV below the conduction-band bottom. (−3/−4) lies 0.81 eV above the valence-band top and 0.65 eV below the conduction-band bottom.", "Counting from the valence-band top, the study from r²SCAN's energies, in the same gap, has (0/−1) at 0.19 eV; (−1/−2) at 0.35 eV; (−2/−3) at 0.53 eV; (−3/−4) at 0.71 eV.", "At a charge of 0, its 4 nearest Pt (at first 2.69 Å away) move about 0.15 Å outwards, and its 6 nearest Sb (at first 3.12 to 3.19 Å away) move about 0.1 Å inwards. At a charge of −1, with one unpaired electron and 39% of the atoms' spin on three Pt and two Zr, its 4 nearest Pt (at first 2.69 Å away) move about 0.15 Å outwards, and its 6 nearest Sb (at first 3.12 to 3.19 Å away) move about 0.1 Å inwards. At a charge of +1, with one unpaired electron, its 4 nearest Pt (at first 2.69 Å away) move about 0.1 Å outwards, and its 6 nearest Sb (at first 3.12 to 3.19 Å away) move about 0.05 Å inwards. At a charge of −2, with two unpaired electrons and 40% of the atoms' spin on four Pt and two Zr, its 4 nearest Pt (at first 2.69 Å away) move about 0.15 Å outwards, and its 6 nearest Sb (at first 3.12 to 3.19 Å away) move about 0.1 Å inwards. At a charge of +2, its 4 nearest Pt (at first 2.69 Å away) move by under 0.05 Å on average, and its 6 nearest Sb (at first 3.12 to 3.19 Å away) move about 0.05 Å inwards.", "At a charge of +2, +1, 0, −1, −2 and −3 a carrier has a wide orbital, which in so small a cell gains up to 0.10 eV too much by exchange with itself, so it may be bound that much less.", "This method has missed carriers that trap themselves on low-spin Co in its oxides, so it may miss one on Pt here, and a level near a band edge may in truth be deeper. That near the valence-band top, and at so high a charge, (+2/+1) may not lie in the gap at all, given the error of the correction for the cell's size.", "In r²SCAN another spin lay about as low at a charge of 0, −1 and −2. The hybrid wasn't run with that spin, so such a charge may be more stable than it seems here.", "The charge −3 is stable by only 0.08 eV, which is within this method's error, so it may not be stable at all."], "on_the_method": {"known_error": "This sort of defect wasn't checked systematically, but donors' levels deeper than 0.1 eV were 0.3 eV from measured ones on average, and anion vacancies' 0.5 eV."}}, "run_times": {"this_property": ["Our DFT code, r²SCAN single point (11 atoms, 36 k-points): 18 s on 4 vCPUs (Intel Xeon).", "Our DFT code, HSE06 single point with band energies (11 atoms, 75 k-points, bands at 5 k-points): 4.5 min on 16 vCPUs (Intel Xeon).", "Our DFT code, r²SCAN single point with band energies (11 atoms, 75 k-points, bands at 4 k-points): 11 s on 4 vCPUs (Intel Xeon).", "Our DFT code, r²SCAN DFPT Γ-point phonons, permittivity and Born charges with their ground state (11 atoms, 75 k-points, further k-points of its own for the field's response): 86 s on 16 vCPUs (AMD EPYC).", "pydefect, finite-size charge corrections, 28 runs: 1 to 3 s each on 4 vCPUs, summing to 57 s.", "Its runs, timed or not, include those on the perfect crystal, and the semilocal search for the defect's structures."]}}